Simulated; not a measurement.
{"formula": "SrYNi2Si4", "space_group": "Amm2", "property": "Bader charges", "method": {"name": "r²SCAN, with Bader's analysis of the density", "program": "our DFT code", "known_error": "In our tests on over 100 crystals, our DFT code's and VASP's mean charges of an element differed by 0.01 e in the median, and by about 0.3 e at most, in perchlorates, where our DFT code's match a calculation with all the electrons."}, "notes": ["Sites are numbered by element in the order of the structure's list, and are given only where an element's atoms differ by 0.05 e or more.", "A Bader charge is not an oxidation state: in a salt it's usually smaller, and in an alloy it also counts how the atoms share the space.", "Our own script averages the atoms' charges, and gives any maximum of the density on a bond between two like atoms of a non-metal or metalloid to those atoms.", "Electrons between the atoms, as in an electride, count as an atom's unless the density has a maximum there."], "structure": {"cell": {"a": 3.981, "b": 4.111, "c": 16.764}, "sites": [["Sr", "2a", 0, 0, 0], ["Y", "2b", 0.5, 0, 0.2165], ["Ni", "2a", 0, 0, 0.7837], ["Ni", "2b", 0.5, 0, 0.4241], ["Si", "2a", 0, 0, 0.3538], ["Si", "2a", 0, 0, 0.6503], ["Si", "2b", 0.5, 0, 0.5691], ["Si", "2b", 0.5, 0, 0.8536]], "relaxed_in": "r²SCAN", "starting_structure": "a calculated one from the Open Quantum Materials Database"}, "values": {"mean_charges_e": {"Sr": 1.31, "Y": 1.71, "Ni": -0.84, "Si": -0.33}, "charges_of_unlike_sites_e": {"Ni1": -0.96, "Ni2": -0.73, "Si1": 0.04, "Si2": -0.67, "Si3": -0.75, "Si4": 0.05}, "mean_basin_volumes_Å3": {"Sr": 16.5, "Y": 15.1, "Ni": 15.4, "Si": 18.7}}, "ground_state": {"method": "r²SCAN", "program": "our DFT code", "energy_above_hull_meV_per_atom": 34, "magnetic_order": "none"}, "run_times": {"this_property": ["Our DFT code, r²SCAN single point with Bader charges (8 atoms, 630 k-points): 38 s on 4 vCPUs (AMD EPYC)."]}}